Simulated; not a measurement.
{"material": "amorphous Si₀.₈B₀.₂O₁.₉ on 4H-SiC", "family": "amorphous insulators on GaN and silicon carbide", "design": {"channel": "4H-SiC", "host": "Si", "guest": "B", "share": 0.2, "nitrogen": 0}, "what": "one periodic stack of amorphous Si₀.₈B₀.₂O₁.₉ and 4H-SiC(0001), with two interfaces", "formula": "B8C120H24O88Si152", "method": "Quenched from the melt with the learned potential PET-MAD, and partly relaxed in r²SCAN with the channel's inner planes held. The barriers use this stack's line-up, HSE06 edges for the channel, and dielectric-dependent PBE0 edges for the vibrating glass. The channel is two mirrored halves, whose backs are capped with hydrogen and face each other across a gap.", "check_against_measurements": {"summary": "Barriers for holes were compared with 18 photoemission values from three groups, mostly of simple oxides on GaN. A change of insulator within one group's values was 0.63 eV off, against 1.03 eV for predicting no change, but among the metal oxides alone it was hardly better than predicting no change. Barriers for electrons failed the same check (1.6 eV off, no better than no change), and oxynitrides, the interface's own dipole and the other properties are unchecked.", "properties": {"barrier for holes": {"bar": "missed, with an error in a change of 0.63 eV, where 0.5 was allowed and predicting no change gives 1.03", "least_change_taken_as_resolved": "0.65 eV"}}, "failed": {"barrier for electrons": "an error in a change of 1.63 eV, against a bar of 0.50 and 1.60 for predicting no change"}}, "known_limit": "Against 12 measured cases on GaN and SiC, ten of this method's conduction edges were within about 0.8 eV, as often high as low. MgO's was about 3 eV too low, and that of an oxide of Al and Ti 1.5 eV too high. So a change in the barrier for electrons between insulators was no better than predicting none.", "caveats": ["By our own rule, a cell is partly crystallised if its cations' strongest Bragg peak is over half a perfect crystal's. Glassy ones have 0.15 to 0.4 of it, and some lie between.", "The hybrid's gaps of these glasses can miss those of real films by about 2 eV either way. Silica's is 9.9 eV against a measured 8.9 (Afanas'ev and Stesmans, 2000), and MgO's barriers on GaN are 2.3 eV for holes and 0.1 for electrons, against a measured 1.2 and 2.8 (Supardan and colleagues, 2019)."], "against_photoemission": "This very pair wasn't compared. In the check's SiO₂ on 4H-SiC, the insulator's conduction edge over the channel's valence edge is 0.13 eV above one group's measured value, and the barrier for holes is 0.88 eV above one group's measured value. This design may miss by another amount.", "quench_ps": 13.8, "partly_crystallised": false, "strongest_bragg_peak_of_the_cations": 0.232, "barriers_ev": {"electrons": 3.169, "holes": 3.813}, "r2scan_gap_at_one_k_point_ev": 3.092, "largest_force_left_ev_angstrom": 0.127, "structure_from_learned_potential": {"lattice_angstrom": [[9.228, 5.328, 0.0], [-9.228, 5.328, 0.0], [0.0, 0.0, 45.5]], "sites_fractional": [["Si", 0.9969, 0.5068, 0.6048], ["Si", 0.1698, 0.8331, 0.6007], ["Si", 0.0072, 0.0001, 0.6019], ["Si", 0.1621, 0.3321, 0.6056], ["Si", 0.3432, 0.6662, 0.6044], ["Si", 0.3341, 0.1654, 0.6016], ["Si", 0.499, 0.498, 0.6001], ["Si", 0.6673, 0.833, 0.599], ["Si", 0.4995, 0.9969, 0.6012], ["Si", 0.6643, 0.3335, 0.6015], ["Si", 0.8318, 0.6746, 0.6018], ["Si", 0.8246, 0.1593, 0.6043], ["C", 0.1716, 0.6651, 0.5906], ["C", 0.3351, 0.0001, 0.5874], ["C", 0.1683, 0.1707, 0.5889], ["C", 0.3288, 0.496, 0.5893], ["C", 0.4995, 0.8319, 0.5872], ["C", 0.4982, 0.3315, 0.588], ["C", 0.6648, 0.6656, 0.5863], ["C", 0.8379, 0.0009, 0.5891], ["C", 0.6656, 0.1662, 0.5883], ["C", 0.8316, 0.5039, 0.5893], ["C", 0.0024, 0.8332, 0.5873], ["C", 0.9944, 0.333, 0.5922], ["Si", 0.168, 0.666, 0.5478], ["Si", 0.3337, 0.0001, 0.5465], ["Si", 0.1671, 0.1681, 0.5473], ["Si", 0.3315, 0.4989, 0.5474], ["Si", 0.4989, 0.8324, 0.5464], ["Si", 0.4994, 0.3327, 0.5466], ["Si", 0.6665, 0.6663, 0.5459], ["Si", 0.8347, 0.0007, 0.5471], ["Si", 0.6668, 0.1666, 0.5469], ["Si", 0.8333, 0.5009, 0.5473], ["Si", 0.0002, 0.8333, 0.5465], ["Si", 0.9989, 0.3333, 0.5485], ["C", 0.1667, 0.5, 0.5332], ["C", 0.3333, 0.8333, 0.5332], ["C", 0.1667, 1.0, 0.5332], ["C", 0.3333, 0.3333, 0.5332], ["C", 0.5, 0.6667, 0.5332], ["C", 0.5, 0.1667, 0.5332], ["C", 0.6667, 0.5, 0.5332], ["C", 0.8333, 0.8333, 0.5332], ["C", 0.6667, 1.0, 0.5332], ["C", 0.8333, 0.3333, 0.5332], ["C", 0.0, 0.6667, 0.5332], ["C", 0.0, 0.1667, 0.5332], ["Si", 0.1667, 0.5, 0.4916], ["Si", 0.3333, 0.8333, 0.4916], ["Si", 0.1667, 1.0, 0.4916], ["Si", 0.3333, 0.3333, 0.4916], ["Si", 0.5, 0.6667, 0.4916], ["Si", 0.5, 0.1667, 0.4916], ["Si", 0.6667, 0.5, 0.4916], ["Si", 0.8333, 0.8333, 0.4916], ["Si", 0.6667, 1.0, 0.4916], ["Si", 0.8333, 0.3333, 0.4916], ["Si", 0.0, 0.6667, 0.4916], ["Si", 0.0, 0.1667, 0.4916], ["C", 0.1667, 0.6667, 0.4778], ["C", 0.3333, 0.0, 0.4778], ["C", 0.1667, 0.1667, 0.4778], ["C", 0.3333, 0.5, 0.4778], ["C", 0.5, 0.8333, 0.4778], ["C", 0.5, 0.3333, 0.4778], ["C", 0.6667, 0.6667, 0.4778], ["C", 0.8333, 0.0, 0.4778], ["C", 0.6667, 0.1667, 0.4778], ["C", 0.8333, 0.5, 0.4778], ["C", 0.0, 0.8333, 0.4778], ["C", 0.0, 0.3333, 0.4778], ["Si", 0.1667, 0.6667, 0.4363], ["Si", 0.3333, 0.0, 0.4363], ["Si", 0.1667, 0.1667, 0.4363], ["Si", 0.3333, 0.5, 0.4363], ["Si", 0.5, 0.8333, 0.4363], ["Si", 0.5, 0.3333, 0.4363], ["Si", 0.6667, 0.6667, 0.4363], ["Si", 0.8333, 0.0, 0.4363], ["Si", 0.6667, 0.1667, 0.4363], ["Si", 0.8333, 0.5, 0.4363], ["Si", 0.0, 0.8333, 0.4363], ["Si", 0.0, 0.3333, 0.4363], ["C", 1.0, 0.5, 0.4226], ["C", 0.1667, 0.8333, 0.4226], ["C", 0.0, 0.0, 0.4226], ["C", 0.1667, 0.3333, 0.4226], ["C", 0.3333, 0.6667, 0.4226], ["C", 0.3333, 0.1667, 0.4226], ["C", 0.5, 0.5, 0.4226], ["C", 0.6667, 0.8333, 0.4226], ["C", 0.5, 1.0, 0.4226], ["C", 0.6667, 0.3333, 0.4226], ["C", 0.8333, 0.6667, 0.4226], ["C", 0.8333, 0.1667, 0.4226], ["Si", 1.0, 0.5, 0.3809], ["Si", 0.1667, 0.8333, 0.3809], ["Si", 0.0, 0.0, 0.3809], ["Si", 0.1667, 0.3333, 0.3809], ["Si", 0.3333, 0.6667, 0.3809], ["Si", 0.3333, 0.1667, 0.3809], ["Si", 0.5, 0.5, 0.3809], ["Si", 0.6667, 0.8333, 0.3809], ["Si", 0.5, 1.0, 0.3809], ["Si", 0.6667, 0.3333, 0.3809], ["Si", 0.8333, 0.6667, 0.3809], ["Si", 0.8333, 0.1667, 0.3809], ["C", 0.1667, 0.6667, 0.3671], ["C", 0.3333, 0.0, 0.3671], ["C", 0.1667, 0.1667, 0.3671], ["C", 0.3333, 0.5, 0.3671], ["C", 0.5, 0.8333, 0.3671], ["C", 0.5, 0.3333, 0.3671], ["C", 0.6667, 0.6667, 0.3671], ["C", 0.8333, 0.0, 0.3671], ["C", 0.6667, 0.1667, 0.3671], ["C", 0.8333, 0.5, 0.3671], ["C", 0.0, 0.8333, 0.3671], ["C", 0.0, 0.3333, 0.3671], ["H", 0.1667, 0.6667, 0.3436], ["H", 0.3333, 0.0, 0.3436], ["H", 0.1667, 0.1667, 0.3436], ["H", 0.3333, 0.5, 0.3436], ["H", 0.5, 0.8333, 0.3436], ["H", 0.5, 0.3333, 0.3436], ["H", 0.6667, 0.6667, 0.3436], ["H", 0.8333, 0.0, 0.3436], ["H", 0.6667, 0.1667, 0.3436], ["H", 0.8333, 0.5, 0.3436], ["H", 0.0, 0.8333, 0.3436], ["H", 0.0, 0.3333, 0.3436], ["Si", 0.0031, 0.5026, 0.0008], ["Si", 0.1646, 0.8332, 0.001], ["Si", 0.0011, 0.0052, 0.9968], ["Si", 0.1666, 0.3369, 0.0007], ["Si", 0.3313, 0.6667, 0.0003], ["Si", 0.3379, 0.1774, 0.9986], ["Si", 0.4985, 0.499, 0.0006], ["Si", 0.6644, 0.834, 0.9992], ["Si", 0.5052, 0.0082, 0.9993], ["Si", 0.6672, 0.3364, 0.0017], ["Si", 0.8309, 0.6687, 0.9998], ["Si", 0.8331, 0.1748, 0.0011], ["C", 0.1675, 0.6692, 0.015], ["C", 0.3346, 0.0054, 0.0117], ["C", 0.1669, 0.1687, 0.0123], ["C", 0.334, 0.5019, 0.0145], ["C", 0.4987, 0.8366, 0.0125], ["C", 0.5016, 0.3363, 0.0149], ["C", 0.6646, 0.6682, 0.0135], ["C", 0.8336, 0.0033, 0.0118], ["C", 0.6665, 0.1699, 0.0157], ["C", 0.8357, 0.5038, 0.0134], ["C", 0.9983, 0.8378, 0.0129], ["C", 0.001, 0.3358, 0.015], ["Si", 0.1668, 0.6669, 0.0558], ["Si", 0.334, 0.0015, 0.0546], ["Si", 0.1664, 0.1666, 0.0547], ["Si", 0.3334, 0.5003, 0.0556], ["Si", 0.4997, 0.834, 0.0549], ["Si", 0.5, 0.3335, 0.0558], ["Si", 0.6661, 0.6669, 0.0552], ["Si", 0.8338, 0.0004, 0.0545], ["Si", 0.6664, 0.1669, 0.0561], ["Si", 0.834, 0.5008, 0.0553], ["Si", 0.9994, 0.8345, 0.0549], ["Si", 0.0002, 0.3337, 0.0559], ["C", 0.1667, 0.5, 0.0691], ["C", 0.3333, 0.8333, 0.0691], ["C", 0.1667, 1.0, 0.0691], ["C", 0.3333, 0.3333, 0.0691], ["C", 0.5, 0.6667, 0.0691], ["C", 0.5, 0.1667, 0.0691], ["C", 0.6667, 0.5, 0.0691], ["C", 0.8333, 0.8333, 0.0691], ["C", 0.6667, 1.0, 0.0691], ["C", 0.8333, 0.3333, 0.0691], ["C", 0.0, 0.6667, 0.0691], ["C", 0.0, 0.1667, 0.0691], ["Si", 0.1667, 0.5, 0.1107], ["Si", 0.3333, 0.8333, 0.1107], ["Si", 0.1667, 1.0, 0.1107], ["Si", 0.3333, 0.3333, 0.1107], ["Si", 0.5, 0.6667, 0.1107], ["Si", 0.5, 0.1667, 0.1107], ["Si", 0.6667, 0.5, 0.1107], ["Si", 0.8333, 0.8333, 0.1107], ["Si", 0.6667, 1.0, 0.1107], ["Si", 0.8333, 0.3333, 0.1107], ["Si", 0.0, 0.6667, 0.1107], ["Si", 0.0, 0.1667, 0.1107], ["C", 0.1667, 0.6667, 0.1245], ["C", 0.3333, 0.0, 0.1245], ["C", 0.1667, 0.1667, 0.1245], ["C", 0.3333, 0.5, 0.1245], ["C", 0.5, 0.8333, 0.1245], ["C", 0.5, 0.3333, 0.1245], ["C", 0.6667, 0.6667, 0.1245], ["C", 0.8333, 0.0, 0.1245], ["C", 0.6667, 0.1667, 0.1245], ["C", 0.8333, 0.5, 0.1245], ["C", 0.0, 0.8333, 0.1245], ["C", 0.0, 0.3333, 0.1245], ["Si", 0.1667, 0.6667, 0.166], ["Si", 0.3333, 0.0, 0.166], ["Si", 0.1667, 0.1667, 0.166], ["Si", 0.3333, 0.5, 0.166], ["Si", 0.5, 0.8333, 0.166], ["Si", 0.5, 0.3333, 0.166], ["Si", 0.6667, 0.6667, 0.166], ["Si", 0.8333, 0.0, 0.166], ["Si", 0.6667, 0.1667, 0.166], ["Si", 0.8333, 0.5, 0.166], ["Si", 0.0, 0.8333, 0.166], ["Si", 0.0, 0.3333, 0.166], ["C", 1.0, 0.5, 0.1797], ["C", 0.1667, 0.8333, 0.1797], ["C", 0.0, 0.0, 0.1797], ["C", 0.1667, 0.3333, 0.1797], ["C", 0.3333, 0.6667, 0.1797], ["C", 0.3333, 0.1667, 0.1797], ["C", 0.5, 0.5, 0.1797], ["C", 0.6667, 0.8333, 0.1797], ["C", 0.5, 1.0, 0.1797], ["C", 0.6667, 0.3333, 0.1797], ["C", 0.8333, 0.6667, 0.1797], ["C", 0.8333, 0.1667, 0.1797], ["Si", 1.0, 0.5, 0.2213], ["Si", 0.1667, 0.8333, 0.2213], ["Si", 0.0, 0.0, 0.2213], ["Si", 0.1667, 0.3333, 0.2213], ["Si", 0.3333, 0.6667, 0.2213], ["Si", 0.3333, 0.1667, 0.2213], ["Si", 0.5, 0.5, 0.2213], ["Si", 0.6667, 0.8333, 0.2213], ["Si", 0.5, 1.0, 0.2213], ["Si", 0.6667, 0.3333, 0.2213], ["Si", 0.8333, 0.6667, 0.2213], ["Si", 0.8333, 0.1667, 0.2213], ["C", 0.1667, 0.6667, 0.2352], ["C", 0.3333, 0.0, 0.2352], ["C", 0.1667, 0.1667, 0.2352], ["C", 0.3333, 0.5, 0.2352], ["C", 0.5, 0.8333, 0.2352], ["C", 0.5, 0.3333, 0.2352], ["C", 0.6667, 0.6667, 0.2352], ["C", 0.8333, 0.0, 0.2352], ["C", 0.6667, 0.1667, 0.2352], ["C", 0.8333, 0.5, 0.2352], ["C", 0.0, 0.8333, 0.2352], ["C", 0.0, 0.3333, 0.2352], ["H", 0.1667, 0.6667, 0.2587], ["H", 0.3333, 0.0, 0.2587], ["H", 0.1667, 0.1667, 0.2587], ["H", 0.3333, 0.5, 0.2587], ["H", 0.5, 0.8333, 0.2587], ["H", 0.5, 0.3333, 0.2587], ["H", 0.6667, 0.6667, 0.2587], ["H", 0.8333, 0.0, 0.2587], ["H", 0.6667, 0.1667, 0.2587], ["H", 0.8333, 0.5, 0.2587], ["H", 0.0, 0.8333, 0.2587], ["H", 0.0, 0.3333, 0.2587], ["O", 0.5638, 0.8585, 0.7957], ["O", 0.9196, 0.6875, 0.6842], ["O", 0.6486, 0.3303, 0.6367], ["O", 0.3849, 0.6649, 0.6403], ["Si", 0.9598, 0.566, 0.6737], ["O", 0.4374, 0.3564, 0.919], ["O", 0.3816, 0.7236, 0.7044], ["O", 0.2983, 0.1572, 0.7835], ["B", 0.8517, 0.1086, 0.7621], ["O", 0.788, 0.1241, 0.6397], ["O", 0.1421, 0.5451, 0.8666], ["O", 0.8101, 0.4145, 0.7802], ["O", 0.6514, 0.8206, 0.9637], ["O", 0.8126, 0.4242, 0.6826], ["Si", 0.739, 0.1996, 0.8833], ["Si", 0.6454, 0.3672, 0.8422], ["Si", 0.8196, 0.749, 0.6714], ["Si", 0.5383, 0.6667, 0.6502], ["Si", 0.0059, 0.858, 0.7591], ["Si", 0.8436, 0.6766, 0.9295], ["Si", 0.5312, 0.3509, 0.7241], ["O", 0.479, 0.779, 0.8637], ["Si", 0.0601, 0.0117, 0.7011], ["O", 0.1711, 0.9686, 0.6852], ["Si", 0.1839, 0.9946, 0.6504], ["O", 0.5235, 0.9399, 0.7408], ["O", 0.3085, 0.6418, 0.9646], ["O", 0.1782, 0.8777, 0.8639], ["O", 0.335, 0.0259, 0.8278], ["O", 0.5656, 0.4132, 0.8658], ["O", 0.5804, 0.6298, 0.7793], ["O", 0.8854, 0.0355, 0.7819], ["O", 0.8221, 0.2001, 0.966], ["Si", 0.2213, 0.5885, 0.7099], ["O", 0.0351, 0.0944, 0.8998], ["Si", 0.5405, 0.8444, 0.7152], ["O", 0.1282, 0.2971, 0.8581], ["O", 0.1608, 0.4834, 0.9162], ["O", 0.6856, 0.2113, 0.9162], ["Si", 0.7577, 0.2934, 0.7552], ["O", 0.4872, 0.4759, 0.9648], ["O", 0.535, 0.3375, 0.6887], ["B", 0.909, 0.2424, 0.7168], ["O", 0.0912, 0.7747, 0.7509], ["O", 0.3545, 0.2142, 0.963], ["Si", 0.9378, 0.9955, 0.927], ["O", 0.5498, 0.8445, 0.9196], ["O", 0.5023, 0.6202, 0.8331], ["O", 0.5092, 0.514, 0.6357], ["O", 0.7618, 0.8135, 0.8181], ["O", 0.1494, 0.3283, 0.6422], ["O", 0.3624, 0.2739, 0.7326], ["O", 0.9999, 0.6877, 0.9253], ["Si", 0.9126, 0.9536, 0.809], ["Si", 0.2641, 0.8767, 0.8928], ["O", 0.8157, 0.663, 0.9645], ["Si", 0.244, 0.2242, 0.7582], ["O", 0.1471, 0.2889, 0.7633], ["O", 0.3129, 0.7998, 0.7801], ["O", 0.7618, 0.158, 0.771], ["B", 0.4931, 0.6593, 0.8612], ["Si", 0.5411, 0.9067, 0.8876], ["O", 0.6152, 0.5196, 0.7319], ["O", 0.6237, 0.9263, 0.685], ["O", 0.0245, 0.5, 0.9651], ["O", 0.8904, 0.1223, 0.7324], ["B", 0.2456, 0.0099, 0.8499], ["O", 0.8289, 0.7088, 0.6366], ["O", 0.1044, 0.6061, 0.691], ["O", 0.5384, 0.0397, 0.9635], ["Si", 0.5962, 0.7324, 0.8068], ["O", 0.1503, 0.8141, 0.9661], ["Si", 0.1566, 0.686, 0.7679], ["O", 0.6567, 0.8209, 0.6345], ["Si", 0.0878, 0.1334, 0.8655], ["B", 0.4262, 0.3477, 0.9489], ["O", 0.6973, 0.0341, 0.8768], ["Si", 0.912, 0.4758, 0.8089], ["Si", 0.1192, 0.309, 0.6779], ["O", 0.4368, 0.9776, 0.8886], ["O", 0.8968, 0.9068, 0.6883], ["Si", 0.6533, 0.3141, 0.6717], ["O", 0.0215, 0.9053, 0.7935], ["O", 0.5048, 0.9844, 0.6369], ["O", 0.8381, 0.7557, 0.7516], ["O", 0.6644, 0.3251, 0.9656], ["O", 0.7943, 0.01, 0.9301], ["O", 0.8785, 0.3393, 0.7296], ["O", 0.9907, 0.5371, 0.6397], ["Si", 0.6783, 0.1922, 0.951], ["O", 0.0578, 0.6137, 0.7968], ["O", 0.0797, 0.0054, 0.7373], ["Si", 0.0351, 0.378, 0.8569], ["O", 0.4987, 0.5914, 0.8864], ["O", 0.9644, 0.3734, 0.8251], ["O", 0.5389, 0.3012, 0.8141], ["O", 0.6107, 0.2745, 0.7407], ["O", 0.9749, 0.0349, 0.8399], ["O", 0.1775, 0.8509, 0.6365], ["Si", 0.1657, 0.4978, 0.9513], ["Si", 0.6396, 0.042, 0.6601], ["O", 0.1767, 0.5828, 0.7443], ["O", 0.8062, 0.4968, 0.8321], ["O", 0.625, 0.1567, 0.6805], ["O", 0.0415, 0.0006, 0.6372], ["O", 0.1341, 0.177, 0.6906], ["O", 0.2314, 0.4529, 0.6959], ["O", 0.0083, 0.0143, 0.9603], ["O", 0.2469, 0.7237, 0.903], ["O", 0.9576, 0.2687, 0.6882], ["O", 0.2322, 0.1232, 0.86], ["B", 0.6643, 0.8918, 0.9379], ["O", 0.4998, 0.0735, 0.785], ["Si", 0.5519, 0.4786, 0.8963], ["Si", 0.6644, 0.6692, 0.7482], ["Si", 0.4798, 0.919, 0.7755], ["O", 0.3233, 0.1419, 0.6376], ["O", 0.2055, 0.9262, 0.9207], ["O", 0.9103, 0.3049, 0.8816], ["Si", 0.419, 0.1433, 0.8024], ["B", 0.1823, 0.5835, 0.8949], ["O", 0.6434, 0.6755, 0.6776], ["B", 0.1177, 0.8082, 0.9375], ["O", 0.6261, 0.7747, 0.7304], ["O", 0.8695, 0.8288, 0.9169], ["O", 0.1654, 0.3548, 0.9648], ["O", 0.7101, 0.5518, 0.9119], ["O", 0.6623, 0.2407, 0.8577]]}, "structure_after_r2scan": {"lattice_angstrom": [[9.228, 5.328, 0.0], [-9.228, 5.328, 0.0], [0.0, 0.0, 45.5]], "sites_fractional": [["Si", 0.9978, 0.5049, 0.6047], ["Si", 0.1693, 0.831, 0.6007], ["Si", 0.007, 0.9982, 0.602], ["Si", 0.1623, 0.3298, 0.6056], ["Si", 0.3435, 0.6646, 0.6045], ["Si", 0.334, 0.1634, 0.6017], ["Si", 0.4996, 0.4964, 0.6001], ["Si", 0.6677, 0.8316, 0.599], ["Si", 0.4993, 0.9951, 0.6013], ["Si", 0.6649, 0.3316, 0.6017], ["Si", 0.8322, 0.6727, 0.6018], ["Si", 0.8242, 0.1571, 0.6043], ["C", 0.1717, 0.6636, 0.5905], ["C", 0.335, 0.9982, 0.5875], ["C", 0.1683, 0.169, 0.589], ["C", 0.329, 0.4941, 0.5893], ["C", 0.5, 0.8309, 0.5872], ["C", 0.4988, 0.3299, 0.5882], ["C", 0.6653, 0.6643, 0.5864], ["C", 0.8381, 0.9995, 0.5891], ["C", 0.6655, 0.1648, 0.5884], ["C", 0.832, 0.5021, 0.5895], ["C", 0.0021, 0.8315, 0.5873], ["C", 0.9948, 0.3314, 0.5924], ["Si", 0.1682, 0.6658, 0.5478], ["Si", 0.3339, 0.9999, 0.5466], ["Si", 0.1671, 0.1678, 0.5473], ["Si", 0.3315, 0.4986, 0.5475], ["Si", 0.4989, 0.8322, 0.5465], ["Si", 0.4993, 0.3323, 0.5467], ["Si", 0.6666, 0.6661, 0.546], ["Si", 0.8349, 0.0004, 0.5471], ["Si", 0.6667, 0.1664, 0.5471], ["Si", 0.8332, 0.5006, 0.5475], ["Si", 0.0001, 0.8329, 0.5465], ["Si", 0.9987, 0.3329, 0.5485], ["C", 0.1667, 0.5, 0.5332], ["C", 0.3333, 0.8333, 0.5332], ["C", 0.1667, 1.0, 0.5332], ["C", 0.3333, 0.3333, 0.5332], ["C", 0.5, 0.6667, 0.5332], ["C", 0.5, 0.1667, 0.5332], ["C", 0.6667, 0.5, 0.5332], ["C", 0.8333, 0.8333, 0.5332], ["C", 0.6667, 1.0, 0.5332], ["C", 0.8333, 0.3333, 0.5332], ["C", 0.0, 0.6667, 0.5332], ["C", 0.0, 0.1667, 0.5332], ["Si", 0.1667, 0.5, 0.4916], ["Si", 0.3333, 0.8333, 0.4916], ["Si", 0.1667, 1.0, 0.4916], ["Si", 0.3333, 0.3333, 0.4916], ["Si", 0.5, 0.6667, 0.4916], ["Si", 0.5, 0.1667, 0.4916], ["Si", 0.6667, 0.5, 0.4916], ["Si", 0.8333, 0.8333, 0.4916], ["Si", 0.6667, 1.0, 0.4916], ["Si", 0.8333, 0.3333, 0.4916], ["Si", 0.0, 0.6667, 0.4916], ["Si", 0.0, 0.1667, 0.4916], ["C", 0.1667, 0.6667, 0.4778], ["C", 0.3333, 0.0, 0.4778], ["C", 0.1667, 0.1667, 0.4778], ["C", 0.3333, 0.5, 0.4778], ["C", 0.5, 0.8333, 0.4778], ["C", 0.5, 0.3333, 0.4778], ["C", 0.6667, 0.6667, 0.4778], ["C", 0.8333, 0.0, 0.4778], ["C", 0.6667, 0.1667, 0.4778], ["C", 0.8333, 0.5, 0.4778], ["C", 0.0, 0.8333, 0.4778], ["C", 0.0, 0.3333, 0.4778], ["Si", 0.1667, 0.6667, 0.4363], ["Si", 0.3333, 0.0, 0.4363], ["Si", 0.1667, 0.1667, 0.4363], ["Si", 0.3333, 0.5, 0.4363], ["Si", 0.5, 0.8333, 0.4363], ["Si", 0.5, 0.3333, 0.4363], ["Si", 0.6667, 0.6667, 0.4363], ["Si", 0.8333, 0.0, 0.4363], ["Si", 0.6667, 0.1667, 0.4363], ["Si", 0.8333, 0.5, 0.4363], ["Si", 0.0, 0.8333, 0.4363], ["Si", 0.0, 0.3333, 0.4363], ["C", 1.0, 0.5, 0.4226], ["C", 0.1667, 0.8333, 0.4226], ["C", 0.0, 0.0, 0.4226], ["C", 0.1667, 0.3333, 0.4226], ["C", 0.3333, 0.6667, 0.4226], ["C", 0.3333, 0.1667, 0.4226], ["C", 0.5, 0.5, 0.4226], ["C", 0.6667, 0.8333, 0.4226], ["C", 0.5, 1.0, 0.4226], ["C", 0.6667, 0.3333, 0.4226], ["C", 0.8333, 0.6667, 0.4226], ["C", 0.8333, 0.1667, 0.4226], ["Si", 1.0, 0.5, 0.3809], ["Si", 0.1667, 0.8333, 0.3809], ["Si", 0.0, 0.0, 0.3809], ["Si", 0.1667, 0.3333, 0.3809], ["Si", 0.3333, 0.6667, 0.3809], ["Si", 0.3333, 0.1667, 0.3809], ["Si", 0.5, 0.5, 0.3809], ["Si", 0.6667, 0.8333, 0.3809], ["Si", 0.5, 1.0, 0.3809], ["Si", 0.6667, 0.3333, 0.3809], ["Si", 0.8333, 0.6667, 0.3809], ["Si", 0.8333, 0.1667, 0.3809], ["C", 0.1667, 0.6667, 0.3671], ["C", 0.3333, 0.0, 0.3671], ["C", 0.1667, 0.1667, 0.3671], ["C", 0.3333, 0.5, 0.3671], ["C", 0.5, 0.8333, 0.3671], ["C", 0.5, 0.3333, 0.3671], ["C", 0.6667, 0.6667, 0.3671], ["C", 0.8333, 0.0, 0.3671], ["C", 0.6667, 0.1667, 0.3671], ["C", 0.8333, 0.5, 0.3671], ["C", 0.0, 0.8333, 0.3671], ["C", 0.0, 0.3333, 0.3671], ["H", 0.1667, 0.6667, 0.3436], ["H", 0.3333, 0.0, 0.3436], ["H", 0.1667, 0.1667, 0.3436], ["H", 0.3333, 0.5, 0.3436], ["H", 0.5, 0.8333, 0.3436], ["H", 0.5, 0.3333, 0.3436], ["H", 0.6667, 0.6667, 0.3436], ["H", 0.8333, 0.0, 0.3436], ["H", 0.6667, 0.1667, 0.3436], ["H", 0.8333, 0.5, 0.3436], ["H", 0.0, 0.8333, 0.3436], ["H", 0.0, 0.3333, 0.3436], ["Si", 0.0023, 0.5012, 0.0008], ["Si", 0.1638, 0.8317, 0.001], ["Si", 0.0001, 0.0034, 0.9972], ["Si", 0.1657, 0.3352, 0.0009], ["Si", 0.3304, 0.6651, 0.0003], ["Si", 0.3367, 0.1752, 0.9988], ["Si", 0.4975, 0.4974, 0.0004], ["Si", 0.6638, 0.8326, 0.9993], ["Si", 0.5041, 0.0063, 0.9994], ["Si", 0.6664, 0.3349, 0.0016], ["Si", 0.8305, 0.6671, 0.9999], ["Si", 0.8323, 0.1731, 0.0011], ["C", 0.1669, 0.6683, 0.0149], ["C", 0.3336, 0.0036, 0.0117], ["C", 0.166, 0.1673, 0.0124], ["C", 0.3337, 0.5008, 0.0144], ["C", 0.4981, 0.8351, 0.0125], ["C", 0.5011, 0.335, 0.0149], ["C", 0.6641, 0.6669, 0.0134], ["C", 0.8329, 0.0022, 0.0119], ["C", 0.6658, 0.1687, 0.0156], ["C", 0.8348, 0.5024, 0.0133], ["C", 0.9978, 0.8363, 0.0129], ["C", 0.0001, 0.3343, 0.015], ["Si", 0.1667, 0.6666, 0.0557], ["Si", 0.3339, 0.0012, 0.0545], ["Si", 0.1663, 0.1663, 0.0547], ["Si", 0.3335, 0.5001, 0.0555], ["Si", 0.4993, 0.8336, 0.0548], ["Si", 0.5, 0.3333, 0.0557], ["Si", 0.6658, 0.6664, 0.0551], ["Si", 0.8336, 0.0003, 0.0545], ["Si", 0.6662, 0.1668, 0.056], ["Si", 0.8339, 0.5004, 0.0552], ["Si", 0.9992, 0.8342, 0.0548], ["Si", 0.9999, 0.3334, 0.0558], ["C", 0.1667, 0.5, 0.0691], ["C", 0.3333, 0.8333, 0.0691], ["C", 0.1667, 1.0, 0.0691], ["C", 0.3333, 0.3333, 0.0691], ["C", 0.5, 0.6667, 0.0691], ["C", 0.5, 0.1667, 0.0691], ["C", 0.6667, 0.5, 0.0691], ["C", 0.8333, 0.8333, 0.0691], ["C", 0.6667, 1.0, 0.0691], ["C", 0.8333, 0.3333, 0.0691], ["C", 0.0, 0.6667, 0.0691], ["C", 0.0, 0.1667, 0.0691], ["Si", 0.1667, 0.5, 0.1107], ["Si", 0.3333, 0.8333, 0.1107], ["Si", 0.1667, 1.0, 0.1107], ["Si", 0.3333, 0.3333, 0.1107], ["Si", 0.5, 0.6667, 0.1107], ["Si", 0.5, 0.1667, 0.1107], ["Si", 0.6667, 0.5, 0.1107], ["Si", 0.8333, 0.8333, 0.1107], ["Si", 0.6667, 1.0, 0.1107], ["Si", 0.8333, 0.3333, 0.1107], ["Si", 0.0, 0.6667, 0.1107], ["Si", 0.0, 0.1667, 0.1107], ["C", 0.1667, 0.6667, 0.1245], ["C", 0.3333, 0.0, 0.1245], ["C", 0.1667, 0.1667, 0.1245], ["C", 0.3333, 0.5, 0.1245], ["C", 0.5, 0.8333, 0.1245], ["C", 0.5, 0.3333, 0.1245], ["C", 0.6667, 0.6667, 0.1245], ["C", 0.8333, 0.0, 0.1245], ["C", 0.6667, 0.1667, 0.1245], ["C", 0.8333, 0.5, 0.1245], ["C", 0.0, 0.8333, 0.1245], ["C", 0.0, 0.3333, 0.1245], ["Si", 0.1667, 0.6667, 0.166], ["Si", 0.3333, 0.0, 0.166], ["Si", 0.1667, 0.1667, 0.166], ["Si", 0.3333, 0.5, 0.166], ["Si", 0.5, 0.8333, 0.166], ["Si", 0.5, 0.3333, 0.166], ["Si", 0.6667, 0.6667, 0.166], ["Si", 0.8333, 0.0, 0.166], ["Si", 0.6667, 0.1667, 0.166], ["Si", 0.8333, 0.5, 0.166], ["Si", 0.0, 0.8333, 0.166], ["Si", 0.0, 0.3333, 0.166], ["C", 1.0, 0.5, 0.1797], ["C", 0.1667, 0.8333, 0.1797], ["C", 0.0, 0.0, 0.1797], ["C", 0.1667, 0.3333, 0.1797], ["C", 0.3333, 0.6667, 0.1797], ["C", 0.3333, 0.1667, 0.1797], ["C", 0.5, 0.5, 0.1797], ["C", 0.6667, 0.8333, 0.1797], ["C", 0.5, 1.0, 0.1797], ["C", 0.6667, 0.3333, 0.1797], ["C", 0.8333, 0.6667, 0.1797], ["C", 0.8333, 0.1667, 0.1797], ["Si", 1.0, 0.5, 0.2213], ["Si", 0.1667, 0.8333, 0.2213], ["Si", 0.0, 0.0, 0.2213], ["Si", 0.1667, 0.3333, 0.2213], ["Si", 0.3333, 0.6667, 0.2213], ["Si", 0.3333, 0.1667, 0.2213], ["Si", 0.5, 0.5, 0.2213], ["Si", 0.6667, 0.8333, 0.2213], ["Si", 0.5, 1.0, 0.2213], ["Si", 0.6667, 0.3333, 0.2213], ["Si", 0.8333, 0.6667, 0.2213], ["Si", 0.8333, 0.1667, 0.2213], ["C", 0.1667, 0.6667, 0.2352], ["C", 0.3333, 0.0, 0.2352], ["C", 0.1667, 0.1667, 0.2352], ["C", 0.3333, 0.5, 0.2352], ["C", 0.5, 0.8333, 0.2352], ["C", 0.5, 0.3333, 0.2352], ["C", 0.6667, 0.6667, 0.2352], ["C", 0.8333, 0.0, 0.2352], ["C", 0.6667, 0.1667, 0.2352], ["C", 0.8333, 0.5, 0.2352], ["C", 0.0, 0.8333, 0.2352], ["C", 0.0, 0.3333, 0.2352], ["H", 0.1667, 0.6667, 0.2587], ["H", 0.3333, 0.0, 0.2587], ["H", 0.1667, 0.1667, 0.2587], ["H", 0.3333, 0.5, 0.2587], ["H", 0.5, 0.8333, 0.2587], ["H", 0.5, 0.3333, 0.2587], ["H", 0.6667, 0.6667, 0.2587], ["H", 0.8333, 0.0, 0.2587], ["H", 0.6667, 0.1667, 0.2587], ["H", 0.8333, 0.5, 0.2587], ["H", 0.0, 0.8333, 0.2587], ["H", 0.0, 0.3333, 0.2587], ["O", 0.573, 0.8515, 0.7967], ["O", 0.9145, 0.6762, 0.6845], ["O", 0.6511, 0.3271, 0.637], ["O", 0.3862, 0.6625, 0.6404], ["Si", 0.9628, 0.5609, 0.6737], ["O", 0.4407, 0.3496, 0.9191], ["O", 0.3828, 0.7132, 0.7066], ["O", 0.3035, 0.1413, 0.782], ["B", 0.8541, 0.0998, 0.7626], ["O", 0.7855, 0.1186, 0.6396], ["O", 0.137, 0.5379, 0.8668], ["O", 0.8184, 0.4117, 0.7798], ["O", 0.6511, 0.8181, 0.9638], ["O", 0.8204, 0.4139, 0.6823], ["Si", 0.7378, 0.191, 0.8834], ["Si", 0.6467, 0.3598, 0.842], ["Si", 0.8196, 0.7431, 0.6716], ["Si", 0.5394, 0.6644, 0.6501], ["Si", 0.0147, 0.8562, 0.7599], ["Si", 0.8436, 0.6728, 0.9297], ["Si", 0.5378, 0.3463, 0.7248], ["O", 0.4772, 0.7691, 0.8639], ["Si", 0.0635, 0.0066, 0.7014], ["O", 0.1726, 0.9629, 0.6851], ["Si", 0.1835, 0.9913, 0.6503], ["O", 0.5323, 0.933, 0.7419], ["O", 0.3065, 0.6386, 0.9645], ["O", 0.1754, 0.8722, 0.8642], ["O", 0.335, 0.0189, 0.8283], ["O", 0.5686, 0.4074, 0.8657], ["O", 0.5924, 0.6253, 0.7798], ["O", 0.8831, 0.0218, 0.7821], ["O", 0.8202, 0.1967, 0.9659], ["Si", 0.2196, 0.5813, 0.7107], ["O", 0.0358, 0.0893, 0.9001], ["Si", 0.5438, 0.8361, 0.7158], ["O", 0.1317, 0.2938, 0.8586], ["O", 0.1584, 0.4783, 0.9164], ["O", 0.6839, 0.2044, 0.9161], ["Si", 0.7623, 0.2868, 0.7556], ["O", 0.486, 0.472, 0.9646], ["O", 0.5445, 0.3368, 0.6895], ["B", 0.9086, 0.2298, 0.7169], ["O", 0.104, 0.7765, 0.7524], ["O", 0.3533, 0.2102, 0.9631], ["Si", 0.9368, 0.9914, 0.9273], ["O", 0.5481, 0.839, 0.9196], ["O", 0.5073, 0.6126, 0.8334], ["O", 0.5107, 0.5121, 0.6358], ["O", 0.7688, 0.8045, 0.8195], ["O", 0.1495, 0.323, 0.6423], ["O", 0.3689, 0.2732, 0.7328], ["O", 0.0001, 0.6853, 0.9251], ["Si", 0.9158, 0.9474, 0.8097], ["Si", 0.2625, 0.8707, 0.8929], ["O", 0.8149, 0.6595, 0.9645], ["Si", 0.2468, 0.2125, 0.758], ["O", 0.1489, 0.2747, 0.7645], ["O", 0.3211, 0.7839, 0.7806], ["O", 0.769, 0.1541, 0.7719], ["B", 0.4945, 0.6509, 0.8615], ["Si", 0.5382, 0.8982, 0.8874], ["O", 0.6276, 0.515, 0.7327], ["O", 0.6195, 0.918, 0.6852], ["O", 0.0234, 0.4972, 0.9651], ["O", 0.8909, 0.1111, 0.7328], ["B", 0.2452, 0.0043, 0.8501], ["O", 0.8306, 0.7068, 0.6367], ["O", 0.1083, 0.6062, 0.6913], ["O", 0.5371, 0.0363, 0.9635], ["Si", 0.6042, 0.7245, 0.8075], ["O", 0.1481, 0.8096, 0.9662], ["Si", 0.1612, 0.6792, 0.7689], ["O", 0.6573, 0.8187, 0.6347], ["Si", 0.0899, 0.1294, 0.866], ["B", 0.427, 0.3429, 0.9491], ["O", 0.6945, 0.0254, 0.8765], ["Si", 0.9153, 0.4705, 0.8091], ["Si", 0.1187, 0.301, 0.6778], ["O", 0.4348, 0.9699, 0.8881], ["O", 0.8999, 0.9003, 0.6891], ["Si", 0.6587, 0.3092, 0.6719], ["O", 0.0272, 0.9022, 0.7942], ["O", 0.5032, 0.9808, 0.637], ["O", 0.8486, 0.7538, 0.7512], ["O", 0.6628, 0.3216, 0.9654], ["O", 0.793, 0.0055, 0.9298], ["O", 0.8797, 0.3282, 0.7295], ["O", 0.9952, 0.5355, 0.6397], ["Si", 0.6764, 0.1883, 0.9511], ["O", 0.062, 0.6104, 0.7979], ["O", 0.0893, 0.0036, 0.7377], ["Si", 0.0346, 0.3703, 0.8571], ["O", 0.4995, 0.5835, 0.8867], ["O", 0.9654, 0.3657, 0.8252], ["O", 0.5404, 0.2922, 0.814], ["O", 0.6133, 0.2662, 0.7417], ["O", 0.9771, 0.0334, 0.8401], ["O", 0.1764, 0.8478, 0.6364], ["Si", 0.164, 0.494, 0.9515], ["Si", 0.6377, 0.035, 0.6601], ["O", 0.1693, 0.5706, 0.7449], ["O", 0.8073, 0.4897, 0.832], ["O", 0.6252, 0.1501, 0.6808], ["O", 0.0413, 0.9979, 0.6374], ["O", 0.1385, 0.172, 0.691], ["O", 0.2258, 0.4445, 0.6965], ["O", 0.0069, 0.011, 0.9605], ["O", 0.2443, 0.7176, 0.9028], ["O", 0.9554, 0.2534, 0.6882], ["O", 0.2335, 0.1185, 0.8602], ["B", 0.6632, 0.8876, 0.9379], ["O", 0.5047, 0.0609, 0.7867], ["Si", 0.554, 0.4717, 0.8964], ["Si", 0.6742, 0.6651, 0.7485], ["Si", 0.4865, 0.9085, 0.7765], ["O", 0.3226, 0.1391, 0.6378], ["O", 0.2072, 0.9225, 0.9209], ["O", 0.9095, 0.2939, 0.8817], ["Si", 0.4218, 0.1328, 0.8025], ["B", 0.1788, 0.5771, 0.8951], ["O", 0.644, 0.6728, 0.6776], ["B", 0.1177, 0.805, 0.9376], ["O", 0.6326, 0.7675, 0.7304], ["O", 0.8677, 0.8245, 0.9173], ["O", 0.1639, 0.3516, 0.9649], ["O", 0.7126, 0.547, 0.9117], ["O", 0.6638, 0.2336, 0.8576]]}, "definitions": "The barrier for holes is the channel's valence edge less the insulator's, and that for electrons is the insulator's conduction edge less the channel's. By our own rule, the glass's valence edge passes over one filled level for every 20 anions, which in oxides usually puts it 0.2 to 0.7 eV under the highest, and with nitrogen can put it further. Its conduction edge passes over up to as many empty levels that are spread over fewer than ten atoms.", "run_times": ["r²SCAN and HSE06 on the channel's crystal (8 atoms): 8 s on 16 vCPUs (Intel Xeon).", "melt, quench and vibrations of the glass with PET-MAD, 6 runs (116 atoms): 1,017 to 2,958 s each on 4 vCPUs (AMD EPYC, Intel Xeon).", "r²SCAN relaxation of the glass in the DFT code, 6 runs (116 atoms): 87 to 425 s each on 16 vCPUs (AMD EPYC, Intel Xeon).", "levels of the glass in the DFT code, once with HSE06 and twice with dielectric-dependent PBE0, 6 runs (116 atoms): 215 to 599 s each on 16 vCPUs (AMD EPYC, Intel Xeon).", "melt and quench of the insulator on the channel with PET-MAD, 10 runs (296 atoms): 900 to 2,930 s each on 16 vCPUs (AMD EPYC, Intel Xeon).", "r²SCAN relaxation of the stack in the DFT code, 10 runs (392 atoms): 201 to 431 s each on 16 vCPUs (Intel Xeon)."]}